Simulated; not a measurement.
{"material": "A free film of polar orthorhombic (Pca2₁) Hf0.5Zr0.5O2 with (010) faces, 6 layers of cations thick, in a 2×1 cell, at its crystal's own lattice, bare, doped with 1 × (1 La for Hf and 1 interstitial H) in the cell", "series": ["A free film of Hf0.5Zr0.5O2, 6 layers of cations thick, with 4 in each, at its crystal's own lattice, doped with 1 × (1 La for Hf and 1 interstitial H) in the cell. What changes is the phase and its face.", "A free film of a compound in the phase polar orthorhombic (Pca2₁) with (010) faces, 6 layers of cations thick, in a 2×1 cell, at its crystal's own lattice, bare, doped with 1 × (1 La for the host's cation and 1 interstitial H) in the cell. What changes is the compound.", "A free film of polar orthorhombic (Pca2₁) Hf0.5Zr0.5O2 with (010) faces, 6 layers of cations thick, in a 2×1 cell, at its crystal's own lattice, bare, doped with 1 × (a dopant's neutral group) in the cell. What changes is the dopant."], "method": "Plane-wave PAW DFT in VASP 6.6.1, with static nuclei and a 600 eV cutoff, on a neutral periodic film of Zr12Hf11LaO48H with 14 Å of vacuum and a dipole correction. It was cut from the crystal's r²SCAN+rVV10 structure (indexed on a cell of 5.248, 5.039 and 5.061 Å at 90.0°, 90.2° and 90.0°), with a face of 10.123 × 5.248 Å at 90.2°. Hf and Zr fill alternate planes, which cross the film. Energies are on a 1×2 k-mesh that is shifted off Γ. Levels are on a 1×2 one with Γ, which can miss a band's edge, and so are HSE06's energies, as differences from r²SCAN+rVV10's. One-shot HSE06 is HSE06's energy and levels on r²SCAN+rVV10's orbitals, without self-consistency. There is no vibrational energy, substrate or electrode. The cell has 24 cation sites, 4 in each layer, so the dopants aren't dilute. At each depth the learned potential PET-MAD, with an electrostatic term of ours, searched their sites and surroundings, from the undoped film's r²SCAN+rVV10 structure. The dopants stay in the named layers of cations, or for an anion beside them, and anything that only balances their charge may lie about a layer further. The middle is only 2 layers under a face's, so it isn't the bulk. It is both central layers, which dopants may share, so the sign of the vacuum's step there can depend on which the search took. A dopant may also take a Zr's place, and that Zr then takes a nearby Hf's in its layer. r²SCAN+rVV10 relaxed the lowest few, with every atom free and steps from PET-MAD, and the other functionals' values are single points on the lowest that keeps the phase, or failing that the lowest. For the solution energy the undoped film takes up 1 cation of hexagonal La2O3 and 0.5 H2O and gives off 1 cation of monoclinic HfO2, with molecules as free ones at 0 K. By our own mark, a doped film keeps its phase if the bonds of the half of its cations that lie furthest from the dopants are, as vectors, within 0.16 Å of the undoped film's on average.", "known_errors": ["r²SCAN+rVV10's segregation energies, against 4 estimated from annealed surfaces (Y in ZrO2 and Al2O3, Ca in MgO and Mg in Al2O3): 143% off on average (our mark is 50%), and 3 are too large in size; 4 of 4 have the right sign. This missed our marks. Their trends across dopants, and the solution energies, are unchecked.", "The crystals' ionisation energies in HSE06, one-shot or self-consistent, against 9 from photoemission on oxides and GaN: 7% off on average (our mark is 10%), and 3 are too large in size; the changes between them are 71% off (mark 50%), and 24 of 27 go the right way. This missed our marks.", "A search with twice the effort, from another seed, found a lower form, by over 0.05 eV a cell, in 3 of 35 of the dopants' depths that keep their phase. The largest gain was 1.05 eV a cell, or 70% of their mean solution energy.", "In PBEsol, Quantum ESPRESSO's energies for each area differ from VASP's by 1.1% on average, in 82 of our bare films.", "On average over the 306 of our bare Hf0.5Zr0.5O2 films that had both, one-shot HSE06 differs from self-consistent HSE06 by 0.2% in the energy for each area, +0.05 eV (+0.6%) in the ionisation energy and +0.13 eV (+2.4%) in the gap.", "A dopant's own empty level may be further off. One-shot gaps are wider than self-consistent ones by 10% in TiO2, 32% in CeO2, and within 5% of them in our other compounds that had both.", "A doped film often has several nearly tied forms, and which is lowest can change the vacuum's step by 1 eV, or as much as its whole size."], "doubts": ["Some of these results are doubtful; see the notes after them."], "thickness_at_the_crystal's_density_nm": 1.51, "segregation_energy_eV_per_La": {"about": "The film's energy with the dopants there, over that with them in its middle.", "in the top layer": {"r²SCAN+rVV10": -1.799, "r²SCAN": -1.767, "PBEsol": -1.497, "LDA": -1.516, "one-shot HSE06": -1.783, "methods_agree_on_the_sign": "yes"}, "in the second layer": {"r²SCAN+rVV10": -0.452, "r²SCAN": -0.486, "PBEsol": -0.463, "LDA": -0.439, "one-shot HSE06": -0.613, "methods_agree_on_the_sign": "yes"}}, "about_the_edges": "Against the vacuum beside each face. The film's own edges are its last filled and first empty levels, wherever in the film they lie.", "the_undoped_film's_own_edges_eV": {"r²SCAN+rVV10": {"top": {"ionisation_energy": 8.07, "electron_affinity": 3.9}, "bottom": {"ionisation_energy": 8.07, "electron_affinity": 3.9}, "gap": 4.18}, "one-shot HSE06": {"top": {"ionisation_energy": 8.84, "electron_affinity": 3.45}, "bottom": {"ionisation_energy": 8.84, "electron_affinity": 3.45}, "gap": 5.4}}, "about_the_sites": "Coordinations are Hoppe's effective ones, with their weighted bond lengths, and charges are Bader's.", "with_the_dopants": {"in the top layer": {"search": "PET-MAD relaxed 576 starts, of which 0 left the phase, and r²SCAN+rVV10 relaxed 4. Of PET-MAD's starts, 4 came from the forms that like dopants or hosts take. The others ended +0.03, +0.09 and +0.16 eV from this one.", "r²SCAN+rVV10_change_in_the_bonds_far_from_them_A": 0.01, "that_change_in_each_layer_from_the_top_A": [0.28, 0.2, 0.07, 0.02, 0.01, 0.0], "solution_energy_eV_per_La": {"r²SCAN+rVV10": -2.341, "r²SCAN": -2.182, "PBEsol": -2.007, "LDA": -2.364, "one-shot HSE06": -2.043, "methods_agree_on_the_sign": "yes"}, "change_from_the_undoped_film_in_the_top's_vacuum_over_the_bottom's_eV": {"r²SCAN+rVV10": -1.77, "r²SCAN": -1.77, "PBEsol": -1.69, "LDA": -1.71}, "the_film's_own_edges_eV": {"r²SCAN+rVV10": {"top": {"ionisation_energy": 6.31, "electron_affinity": 2.24}, "bottom": {"ionisation_energy": 8.08, "electron_affinity": 4.01}, "gap": 4.07}, "one-shot HSE06": {"top": {"ionisation_energy": 7.07, "electron_affinity": 1.8}, "bottom": {"ionisation_energy": 8.85, "electron_affinity": 3.57}, "gap": 5.27}}, "r²SCAN+rVV10_sites": [{"what": "La", "depth_under_the_top_layer_A": -0.5, "coordination": 5.0, "bond_A": 2.385, "bader_charge_e": 2.19}, {"what": "H", "depth_under_the_top_layer_A": -2.27, "distances_to_those_before_A": [3.24]}]}, "in the second layer": {"search": "PET-MAD relaxed 613 starts, of which 1 left the phase, and r²SCAN+rVV10 relaxed 1. Of PET-MAD's starts, 3 came from the forms that like dopants or hosts take.", "r²SCAN+rVV10_change_in_the_bonds_far_from_them_A": 0.02, "that_change_in_each_layer_from_the_top_A": [0.18, 0.19, 0.09, 0.03, 0.01, 0.01], "solution_energy_eV_per_La": {"r²SCAN+rVV10": -0.995, "r²SCAN": -0.901, "PBEsol": -0.973, "LDA": -1.286, "one-shot HSE06": -0.873, "methods_agree_on_the_sign": "yes"}, "change_from_the_undoped_film_in_the_top's_vacuum_over_the_bottom's_eV": {"r²SCAN+rVV10": -0.04, "r²SCAN": -0.03, "PBEsol": -0.03, "LDA": -0.03}, "the_film's_own_edges_eV": {"r²SCAN+rVV10": {"top": {"ionisation_energy": 8.04, "electron_affinity": 3.86}, "bottom": {"ionisation_energy": 8.07, "electron_affinity": 3.9}, "gap": 4.18}, "one-shot HSE06": {"top": {"ionisation_energy": 8.81, "electron_affinity": 3.4}, "bottom": {"ionisation_energy": 8.84, "electron_affinity": 3.43}, "gap": 5.41}}, "r²SCAN+rVV10_sites": [{"what": "La", "depth_under_the_top_layer_A": 2.49, "coordination": 6.6, "bond_A": 2.428, "bader_charge_e": 2.17}, {"what": "H", "depth_under_the_top_layer_A": 0.56, "distances_to_those_before_A": [3.05]}]}, "in the middle": {"search": "PET-MAD relaxed 777 starts, of which 18 left the phase, and r²SCAN+rVV10 relaxed 7. Of PET-MAD's starts, 7 came from the forms that like dopants or hosts take. The others ended -0.32 (out of the phase), +0.02, +0.08, +0.29, +0.37 and +0.39 eV from this one.", "r²SCAN+rVV10_change_in_the_bonds_far_from_them_A": 0.11, "that_change_in_each_layer_from_the_top_A": [0.04, 0.07, 0.13, 0.28, 0.45, 0.24], "solution_energy_eV_per_La": {"r²SCAN+rVV10": -0.543, "r²SCAN": -0.415, "PBEsol": -0.51, "LDA": -0.848, "one-shot HSE06": -0.26, "methods_agree_on_the_sign": "yes"}, "change_from_the_undoped_film_in_the_top's_vacuum_over_the_bottom's_eV": {"r²SCAN+rVV10": -0.43, "r²SCAN": -0.43, "PBEsol": -0.39, "LDA": -0.39}, "the_film's_own_edges_eV": {"r²SCAN+rVV10": {"top": {"ionisation_energy": 7.74, "electron_affinity": 3.95}, "bottom": {"ionisation_energy": 8.17, "electron_affinity": 4.39}, "gap": 3.79}, "one-shot HSE06": {"top": {"ionisation_energy": 8.51, "electron_affinity": 3.51}, "bottom": {"ionisation_energy": 8.95, "electron_affinity": 3.94}, "gap": 5.0}}, "r²SCAN+rVV10_sites": [{"what": "La", "depth_under_the_top_layer_A": 7.75, "coordination": 7.5, "bond_A": 2.441, "bader_charge_e": 2.16}, {"what": "H", "depth_under_the_top_layer_A": 4.68, "distances_to_those_before_A": [4.61]}]}}, "r²SCAN+rVV10_structure_with_the_dopants_in_the_top_layer": {"cell_A": [[10.123, 0.0, 0.0], [-0.019, 5.248, 0.0], [0.0, 0.0, 30.1]], "fractional_positions": {"H": "0.6670 0.3880 0.7669", "O": "0.6962 0.3505 0.7372; 0.9971 0.3875 0.7342; 0.5109 0.7668 0.7221; 0.2192 0.7938 0.7218; 0.2507 0.2446 0.6612; 0.5009 0.2247 0.6585; 0.7413 0.7785 0.6526; 0.7502 0.2911 0.6526; 0.0000 0.2261 0.6524; 0.9997 0.7369 0.6504; 0.2485 0.7284 0.6376; 0.4932 0.7336 0.6366; 0.3010 0.1072 0.5787; 0.8079 0.1230 0.5784; 0.5520 0.3494 0.5775; 0.0611 0.3510 0.5771; 0.0482 0.8393 0.5574; 0.7981 0.6242 0.5564; 0.5615 0.8621 0.5530; 0.3093 0.6105 0.5511; 0.9999 0.2241 0.4894; 0.2479 0.2515 0.4893; 0.7490 0.2602 0.4891; 0.5003 0.2238 0.4875; 0.9996 0.7252 0.4771; 0.7501 0.7517 0.4766; 0.5003 0.7178 0.4755; 0.2473 0.7575 0.4751; 0.8091 0.1112 0.4130; 0.0620 0.3645 0.4106; 0.2931 0.1189 0.4105; 0.5368 0.3026 0.4037; 0.5678 0.8182 0.3915; 0.0473 0.8487 0.3877; 0.3077 0.6112 0.3858; 0.8014 0.6059 0.3844; 0.9960 0.2503 0.3275; 0.7468 0.2232 0.3267; 0.2506 0.8694 0.3185; 0.4895 0.7193 0.3155; 0.4960 0.2242 0.3154; 0.9997 0.7467 0.3041; 0.7421 0.7441 0.3034; 0.2289 0.3746 0.2953; 0.7127 0.2810 0.2439; 0.9918 0.2675 0.2395; 0.4946 0.8381 0.2338; 0.2118 0.8536 0.2331", "La": "0.8742 0.0613 0.7078", "Zr": "0.1206 0.5146 0.6901; 0.3694 0.9232 0.6847; 0.8842 0.4787 0.6117; 0.3682 0.4432 0.6085; 0.8730 0.9596 0.5220; 0.3760 0.9557 0.5213; 0.3687 0.4564 0.4433; 0.8794 0.4597 0.4413; 0.4059 0.9818 0.3613; 0.8703 0.9461 0.3540; 0.8638 0.4281 0.2786; 0.3445 0.6652 0.2652", "Hf": "0.6125 0.5326 0.6826; 0.1192 0.0129 0.6121; 0.6325 0.0271 0.6110; 0.6233 0.5221 0.5219; 0.1243 0.5199 0.5204; 0.6299 0.0184 0.4460; 0.1194 0.0246 0.4430; 0.6172 0.5021 0.3515; 0.1304 0.5503 0.3513; 0.1137 0.0653 0.2760; 0.6148 0.0109 0.2748"}}, "notes_on_the_results": {"doubts": ["The film with the dopants in the middle is only metastable. Another, in which the bonds far from them change by 0.31 Å, lies 0.32 eV a cell lower in r²SCAN+rVV10. No barrier towards the lower film was calculated, so this one may only rest on a shoulder on the way there.", "With the host's own atoms put back, the film with the dopants in the middle relaxes in PET-MAD to 0.38 eV over the undoped film, so its values probably include a lasting rearrangement of the host.", "The undoped film may have such a lower form too, whether or not its own record has found one, so this doesn't show that the dopants cause it."]}, "run_times": ["a crystal's r²SCAN+rVV10 relaxation in VASP, with steps from PET-MAD, 6 runs (12 to 24 atoms): 246 to 776 s each on 16 vCPUs (AMD EPYC, Intel Xeon).", "a search of the faces with the learned potential PET-MAD, 4 runs (36 to 72 atoms): 166 to 295 s each on 16 vCPUs (AMD EPYC, Intel Xeon).", "a film's r²SCAN+rVV10 relaxation in VASP, with steps from PET-MAD, 17 runs (36 to 73 atoms): 654 to 1,906 s each on 16 vCPUs (AMD EPYC, Intel Xeon).", "a search of the dopants' sites with the learned potential PET-MAD, 12 runs (73 atoms): 173 to 1,042 s each on 32 vCPUs (AMD EPYC, Intel Xeon).", "a search of the dopants' sites with the learned potential PET-MAD, 5 runs (73 atoms): 14 to 102 s each on 8 vCPUs (AMD EPYC).", "a film's single points in VASP, in r²SCAN+rVV10, r²SCAN, PBEsol and the LDA, with Bader's charges by critic2, 4 runs (72 to 73 atoms): 1,170 to 2,076 s each on 16 vCPUs (AMD EPYC, Intel Xeon).", "a film's one-shot HSE06 single point in VASP, after one in r²SCAN+rVV10, 4 runs (72 to 73 atoms): 689 to 1,300 s each on 16 vCPUs (AMD EPYC).", "a crystal's single points in VASP, in r²SCAN+rVV10, r²SCAN, PBEsol and the LDA, with Bader's charges by critic2, 2 runs (5 to 24 atoms): 186 to 301 s each on 8 vCPUs (AMD EPYC).", "a crystal's one-shot HSE06 single point in VASP, after one in r²SCAN+rVV10 (24 atoms): 190 s on 16 vCPUs (AMD EPYC).", "a crystal's r²SCAN+rVV10 relaxation in VASP, with steps from PET-MAD (5 atoms): 461 s on 8 vCPUs (AMD EPYC).", "a crystal's one-shot HSE06 single point in VASP, after one in r²SCAN+rVV10, 2 runs (5 to 12 atoms): 135 to 155 s each on 8 vCPUs (AMD EPYC).", "a crystal's single points in VASP, in r²SCAN+rVV10, r²SCAN, PBEsol and the LDA, with Bader's charges by critic2 (12 atoms): 176 s on 16 vCPUs (AMD EPYC).", "a molecule's r²SCAN+rVV10 relaxation in VASP, and its single points in the other functionals (3 atoms): 457 s on 16 vCPUs (AMD EPYC)."]}